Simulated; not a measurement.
{"formula": "Sc2RhGe2", "space_group": "C2/m", "property": "electric field gradients and quadrupole couplings", "method": {"name": "r²SCAN", "program": "dft", "known_error": "In our tests on 74 crystals, 83 quadrupole couplings of various elements lay typically 10% from the measured ones, and within 25% four times in five, though small ones can be far off."}, "notes": ["The gradients are for atoms at rest. Vzz is the tensor's principal value of largest size. A coupling is the size of eQVzz/h, for the isotope's tabulated quadrupole moment Q (Stone, IAEA, INDC(NDS)-0833, 2021). A site's number counts its element's sites in the structure's order."], "caution": "Some of these results are doubtful; see the notes after them.", "values": {"sites": {"Sc1": {"Vzz_1e21_V_per_m2": 1.4, "asymmetry": 0.48, "Vzz_axis": "at 51° to its shortest bond (to Ge)", "isotope": "45Sc", "quadrupole_coupling_size_MHz": 7.45, "highest_NQR_line_MHz": 1.56}, "Sc2": {"Vzz_1e21_V_per_m2": -2.33, "asymmetry": 0.04, "Vzz_axis": "towards a neighbouring Ge", "isotope": "45Sc", "quadrupole_coupling_size_MHz": 12.4, "highest_NQR_line_MHz": 2.65}, "Rh": {"Vzz_1e21_V_per_m2": 5.19, "asymmetry": 0.38}, "Ge1": {"Vzz_1e21_V_per_m2": -6.75, "asymmetry": 0.37, "isotope": "73Ge", "quadrupole_coupling_size_MHz": 32.0, "highest_NQR_line_MHz": 5.27}, "Ge2": {"Vzz_1e21_V_per_m2": 9.05, "asymmetry": 0.08, "isotope": "73Ge", "quadrupole_coupling_size_MHz": 42.9, "highest_NQR_line_MHz": 7.14}}}, "structure": {"cell": {"a": 10.203, "b": 4.088, "c": 9.667, "beta": 117.38}, "sites": [["Sc", "4i", 0.0052, 0, 0.3302], ["Sc", "4i", 0.179, 0, 0.1101], ["Rh", "4i", 0.2814, 0, 0.64], ["Ge", "4i", 0.3612, 0, 0.4269], ["Ge", "4i", 0.4715, 0, 0.1182]], "relaxed_in": "r²SCAN", "starting_structure": "a calculated one from the Alexandria database"}, "ground_state": {"method": "r²SCAN", "program": "dft", "energy_above_hull_meV_per_atom": 24, "magnetic_order": "none"}, "notes_on_the_results": {"notes": ["At Rh, Ge1 and Ge2, a coarser mesh of k-points may change the gradient by up to a quarter, or by 0.04 × 10²¹ V/m² where it is small.", "The remaining notes are on the crystal's structure and ground state.", "Another structure of this formula, one from OQMD in space group P4/mbm, lies 13 meV per atom below the crystal."]}, "run_times": {"this_property": ["r²SCAN single point with electric field gradients, 2 runs (10 atoms): 21 s (1,080 k-points) and 38 s (2,240 k-points) on 16 vCPUs (AMD EPYC)."]}}